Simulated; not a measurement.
{"formula": "C15H16Cl4S2Sn", "space_group": "C2/c", "property": "Bader charges", "method": {"name": "r²SCAN+rVV10, with Bader's analysis of the density", "program": "our DFT code", "known_error": "In our tests on over 100 crystals, our DFT code's and VASP's mean charges of an element differed by 0.01 e in the median, and by about 0.3 e at most, in perchlorates, where our DFT code's match a calculation with all the electrons."}, "notes": ["Sites are numbered by element in the order of the structure's list, and are given only where an element's atoms differ by 0.05 e or more.", "A Bader charge is not an oxidation state: in a salt it's usually smaller, and in an alloy it also counts how the atoms share the space.", "Our own script averages the atoms' charges, and gives any maximum of the density on a bond between two like atoms of a non-metal or metalloid to those atoms.", "The values leave out spin–orbit coupling."], "caution": "The crystal's structure or ground state is in some doubt; see the notes after the results.", "structure": {"cell": {"a": 7.747, "b": 13.724, "c": 17.441, "beta": 92.92}, "sites": [["Sn", "4e", 0, 0.0418, 0.25], ["C", "4e", 0, 0.3422, 0.25], ["C", "8f", -0.0006, 0.385, 0.0221], ["C", "8f", 0.0387, 0.3397, 0.9539], ["C", "8f", 0.0912, 0.3181, 0.6014], ["C", "8f", 0.1466, 0.283, 0.288], ["C", "8f", 0.1711, 0.4089, 0.4645], ["C", "8f", 0.1973, 0.1147, 0.4819], ["C", "8f", 0.2383, 0.1601, 0.4136], ["H", "8f", 0.057, 0.3899, 0.208], ["H", "8f", 0.0585, 0.2845, 0.6548], ["H", "8f", 0.0639, 0.0985, 0.4932], ["H", "8f", 0.1021, 0.4037, 0.0641], ["H", "8f", 0.1716, 0.3223, 0.9425], ["H", "8f", 0.2023, 0.4466, 0.4124], ["H", "8f", 0.224, 0.2461, 0.2462], ["H", "8f", 0.2319, 0.3296, 0.3236], ["S", "8f", 0.0604, 0.1916, 0.3512], ["Cl", "8f", 0.0711, 0.0759, 0.8489], ["Cl", "8f", 0.2053, 0.4401, 0.7854]], "relaxed_in": "r²SCAN+rVV10", "starting_structure": "a measured one from the Crystallography Open Database"}, "values": {"mean_charges_e": {"Sn": 1.97, "C": -0.05, "H": 0.07, "S": 0.01, "Cl": -0.61}, "charges_of_unlike_sites_e": {"C1": 0.04, "C2": -0.03, "C3": -0.02, "C4": 0.0, "C5": -0.12, "C6": -0.03, "C7": -0.01, "C8": -0.19}, "mean_basin_volumes_Å3": {"Sn": 13.6, "C": 10.5, "H": 6.5, "S": 22.1, "Cl": 32.2}}, "ground_state": {"method": "r²SCAN+rVV10", "program": "our DFT code", "energy_above_hull_meV_per_atom": 102, "magnetic_order": "none"}, "notes_on_the_results": {"notes": ["The basins leave out 3% of the cell, where the density is under 0.001 electrons per bohr³.", "The remaining notes are on the crystal's structure and ground state.", "In our tests on crystals of molecules, so narrow a gap in r²SCAN+rVV10 was typically 25 to 40% narrower than HSE06's, which may itself be too narrow."]}, "run_times": {"this_property": ["Our DFT code, r²SCAN+rVV10 single point with Bader charges (76 atoms, 50 k-points): 60 s on 16 vCPUs (Intel Xeon)."]}}